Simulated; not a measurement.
{"material": "amorphous Ge₃₀Si₈Te₄₆.₅Se₁₅.₅", "family": "chalcogenide glasses", "design": {"Ge": 30, "As": 0, "Sb": 0, "Si": 8, "Ga": 0, "chalcogens": {"Te": 75, "Se": 25}}, "nominal_atomic_percent": {"Ge": 30, "Si": 8, "Te": 46.5, "Se": 15.5}, "method": "A learned potential (a NEP fitted to r²SCAN-D3) cooled 16 melts of about 400 atoms from 1400 K at 0.5 K/ps in LAMMPS. The melts were cooled under 0.1 GPa, which was then released. The densities and neighbours are the potential's, at 300 K, over the 16 that stayed amorphous. The mean coordination counts an atom's neighbours, which lie within 1.18 times the sum of the covalent radii. The neighbours are counted in the same way. The rest are means over small cells, which the potential quenched faster. r²SCAN-D3 in the DFT code relaxed the atoms without spin, in a cell whose volume the potential had set, and HSE06 was run on the result. A gap lies between a cell's highest filled and lowest empty levels at Γ. The gap without tail states leaves about four orbitals per hundred atoms out of each band. The formation energy is from the elements' crystals, with no correction. The quench is many orders of magnitude faster than any real melt's, and the glass has no hydrogen or pores, so a deposited film may be denser or lighter. This composition may crystallise or unmix when it is really melted. In tests r²SCAN-D3 lowered the potential's resting cells by 20 to 75 meV/atom, so the potential's structures are approximate.", "check_against_measurements": {"summary": "This method's density was compared with 44 bulk chalcogenide glasses. It was 5% low on average and 12% low at worst, and a change between any two was off by 4.4% (root mean square). Between like glasses of one series it did no better than keeping the volume of an atom constant. The error follows the composition, for a reason that is unchecked. Ge–As–Se glasses with at most 25% Ge and at least 60% Se were 6 to 10% too light and GeS₂ 12%, while selenides with 33 to 40% Ge were within 2%, glasses with Ga within about 3%, and tellurides 0 to 5% too light. The number density is the same quantity over the known mean mass, so it has the same errors. No deposited film was compared, and nor was any gap, formation energy or coordination number.", "properties": {"density": {"bar": "met", "least_change_taken_as_resolved": "13%"}, "number density": {"bar": "met", "least_change_taken_as_resolved": "13%"}}}, "density_g_per_cm3": {"mean": 4.795, "standard_error": 0.009}, "atoms_per_nm3": {"mean": 30.2, "standard_error": 0.058}, "mean_coordination": {"mean": 2.803, "standard_error": 0.006}, "formation_energy_ev_per_atom": {"mean": -0.031, "standard_error": 0.004}, "r2scan_gap_ev": {"mean": 0.359, "standard_error": 0.03}, "r2scan_gap_without_tail_states_ev": {"mean": 1.043, "standard_error": 0.023}, "hse06_gap_ev": {"mean": 0.548, "standard_error": 0.034}, "hse06_gap_without_tail_states_ev": {"mean": 1.384, "standard_error": 0.029}, "each_glass_density_g_per_cm3": [4.749, 4.778, 4.766, 4.741, 4.786, 4.784, 4.798, 4.854, 4.866, 4.812, 4.847, 4.775, 4.812, 4.804, 4.786, 4.755], "neighbours": {"Ge": {"Ge": {"number": 0.476, "distance_angstrom": 2.554}, "Si": {"number": 0.025, "distance_angstrom": 2.43}, "Se": {"number": 0.539, "distance_angstrom": 2.467}, "Te": {"number": 2.673, "distance_angstrom": 2.701}}, "Si": {"Ge": {"number": 0.094, "distance_angstrom": 2.43}, "Si": {"number": 0.09, "distance_angstrom": 2.344}, "Se": {"number": 1.986, "distance_angstrom": 2.295}, "Te": {"number": 1.83, "distance_angstrom": 2.536}}, "Se": {"Ge": {"number": 1.042, "distance_angstrom": 2.467}, "Si": {"number": 1.025, "distance_angstrom": 2.295}, "Te": {"number": 0.004, "distance_angstrom": 2.703}}, "Te": {"Ge": {"number": 1.725, "distance_angstrom": 2.701}, "Si": {"number": 0.315, "distance_angstrom": 2.536}, "Se": {"number": 0.001, "distance_angstrom": 2.703}, "Te": {"number": 0.213, "distance_angstrom": 2.851}}}, "small_cells": {"asked": 6, "relaxed": 6, "with_hse06": 6, "whose_relaxation_ended_early": 0, "with_crystalline_order": 0}, "run_times": ["a learned potential's quench at 0.5 K/ps in LAMMPS, 4 melts to a run, 4 runs (400 atoms): 4,758 to 5,033 s each on 4 vCPUs (AMD EPYC, Intel Xeon).", "a learned potential's quench of 6 small cells in LAMMPS (79 atoms): 233 s on 4 vCPUs (Intel Xeon).", "r²SCAN-D3 relaxation, 6 runs (79 to 82 atoms): 111 to 689 s each on 16 vCPUs (AMD EPYC, Intel Xeon).", "r²SCAN-D3 single point, 6 runs (79 to 82 atoms): 10 to 24 s each on 16 vCPUs (AMD EPYC, Intel Xeon).", "HSE06 single point, 6 runs (79 to 82 atoms): 31 to 88 s each on 16 vCPUs (AMD EPYC, Intel Xeon)."]}